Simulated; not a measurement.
{"formula": "WB", "space_group": "I4_1/amd", "property": "core-level binding energy in X-ray photoemission", "of": {"line": "B 1s"}, "method": {"name": "HSE06 without the valence electrons' spin–orbit coupling, with a core electron lifted to the Fermi level on one atom in a supercell of 72 atoms, and the valence electrons relaxed (ΔSCF)", "program": "dft", "known_error": "In our tests without moments, this calculation in HSE06 missed 25 measured lines of B to Ti by 0.45 eV on average, mostly on the low side."}, "notes": ["The energies are the calculation's own, with no measured line to set their scale. In the supercell, the DFT code's search for a lower state of the electrons was off. Satellites, vibrations and surfaces are left out."], "values": {"binding_energy_from_the_fermi_level_eV": 189.11, "counted_from": "the Fermi level"}, "structure": {"origin_choice": 2, "cell": {"a": 3.129, "c": 16.891}, "sites": [["W", "8e", 0, 0.25, 0.0719], ["B", "8e", 0, 0.25, 0.2188]], "relaxed_in": "r²SCAN", "starting_structure": "a measured one from the Crystallography Open Database"}, "ground_state": {"method": "r²SCAN", "program": "dft", "energy_above_hull_meV_per_atom": 0, "magnetic_order": "none"}, "notes_on_the_results": {"notes": ["The same calculation in plain r²SCAN gives 189.37 eV. Part of that difference is the core's own, and alike in all of the element's crystals."]}, "run_times": {"this_property": ["HSE06 single point (8 atoms, 288 k-points): 33 min on 16 vCPUs (AMD EPYC).", "HSE06 ΔSCF core-level binding energy from a ground state and a spin-polarised core-hole run (72 atoms, 32 k-points): 41 min on 32 vCPUs (Intel Xeon).", "r²SCAN single point (8 atoms, 288 k-points): 4 s on 4 vCPUs (AMD EPYC).", "r²SCAN ΔSCF core-level binding energy from a ground state and a spin-polarised core-hole run (72 atoms, 32 k-points): 2.7 min on 16 vCPUs (AMD EPYC).", "Together these used 31 vCPU-hours."]}}